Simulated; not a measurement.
{"formula": "C11H12F3NO2", "space_group": "P2_1", "property": "Bader charges", "method": {"name": "r²SCAN+rVV10, with Bader's analysis of the density", "program": "our DFT code", "known_error": "In our tests on over 100 crystals, our DFT code's and VASP's mean charges of an element differed by 0.01 e in the median, and by about 0.3 e at most, in perchlorates, where our DFT code's match a calculation with all the electrons."}, "notes": ["Sites are numbered by element in the order of the structure's list, and are given only where an element's atoms differ by 0.05 e or more.", "A Bader charge is not an oxidation state: in a salt it's usually smaller, and in an alloy it also counts how the atoms share the space.", "Our own script averages the atoms' charges, and gives any maximum of the density on a bond between two like atoms of a non-metal or metalloid to those atoms.", "The remaining notes are on the crystal's structure and ground state.", "In a crystal of molecules, the gap in r²SCAN+rVV10 was typically 35 to 45% narrower than by G₀W₀ in our tests."], "structure": {"cell": {"a": 7.817, "b": 5.023, "c": 13.684, "beta": 98.95}, "sites": [["C", "2a", 0.0184, 0, 0.3243], ["C", "2a", 0.0308, 0.7065, 0.6177], ["C", "2a", 0.0767, 0.4584, 0.7696], ["C", "2a", 0.178, 0.8394, 0.3587], ["C", "2a", 0.169, 0.8718, 0.6537], ["C", "2a", 0.2141, 0.6245, 0.8061], ["C", "2a", 0.265, 0.1354, 0.0493], ["C", "2a", 0.2594, 0.8336, 0.7486], ["C", "2a", 0.2948, 0.1803, 0.1621], ["C", "2a", 0.3378, 0.9639, 0.3238], ["C", "2a", 0.5044, 0.8174, 0.3652], ["H", "2a", 0.0426, 0.2418, 0.4554], ["H", "2a", 0.0425, 0.294, 0.8143], ["H", "2a", 0.1635, 0.6359, 0.3303], ["H", "2a", 0.2039, 0.8291, 0.4394], ["H", "2a", 0.2036, 1.0339, 0.6082], ["H", "2a", 0.2854, 0.5911, 0.8794], ["H", "2a", 0.3059, 0.7784, 0.1829], ["H", "2a", 0.3488, 0.1725, 0.3464], ["H", "2a", 0.365, 0.9652, 0.7778], ["H", "2a", 0.3871, 0.4043, 0.6656], ["H", "2a", 0.4922, 0.608, 0.3435], ["H", "2a", 0.4778, 0.5093, 0.5092], ["O", "2a", 0.2971, 0.4101, 0.1927], ["O", "2a", 0.5367, 0.8243, 0.4704], ["N", "2a", 0.3185, 0.9604, 0.2163], ["F", "2a", 0.1214, 0.2609, 0.0076], ["F", "2a", 0.2497, 0.8773, 0.0245], ["F", "2a", 0.3987, 0.2358, 0.0102]], "relaxed_in": "r²SCAN+rVV10", "starting_structure": "a measured one from the Crystallography Open Database"}, "values": {"mean_charges_e": {"C": 0.38, "H": 0.14, "O": -1.22, "N": -1.32, "F": -0.67}, "charges_of_unlike_sites_e": {"C1": -0.02, "C2": -0.06, "C3": -0.05, "C4": 0.01, "C5": -0.05, "C6": -0.04, "C7": 1.89, "C8": -0.05, "C9": 1.64, "C10": 0.38, "C11": 0.51, "H1": 0.04, "H2": 0.05, "H3": 0.05, "H4": 0.03, "H5": 0.04, "H6": 0.06, "H7": 0.52, "H8": 0.06, "H9": 0.05, "H10": 0.05, "H11": 0.04, "H12": 0.63}, "mean_basin_volumes_Å3": {"C": 8.9, "H": 5.7, "O": 17.2, "N": 12.9, "F": 15.7}}, "ground_state": {"method": "r²SCAN+rVV10", "program": "our DFT code", "energy_above_hull_meV_per_atom": 241, "magnetic_order": "none"}, "notes_on_the_results": {"notes": ["The remaining notes are on the crystal's structure and ground state.", "Its volume ends 10% smaller than in the measured structure from which it began. The calculation leaves out thermal and zero-point expansion."]}, "run_times": {"this_property": ["Our DFT code, r²SCAN+rVV10 single point with Bader charges (58 atoms, 80 k-points): 80 s on 16 vCPUs (Intel Xeon)."]}}